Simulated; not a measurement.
{"formula": "BaSrYNbO6", "space_group": "F-43m", "property": "effective masses", "method": {"name": "r²SCAN without spin–orbit coupling or phonons, as the bare bands' conductivity masses, averaged over each edge's carriers at 300 K", "program": "The DFT code and BoltzTraP2 26.3.1", "known_error": "In our tests against HSE06 with spin–orbit coupling, r²SCAN's mean masses were 8% off for the electrons of 12 semiconductors and 13% off for the holes of nine, which were mostly too light."}, "notes": ["The distance to the next band is the least at one k-point, among the states within 0.1 eV of the edge.", "The remaining notes are on the crystal's structure and ground state.", "In a wide-gap oxide of Ti, V, Nb, Ta, Mo or W, the gap in r²SCAN is typically 0 to 15% below the measured edge of absorption, by our tests."], "values": {"electron_mass_mₑ": 0.77, "electron_density_of_states_mass_mₑ": 3.8, "effective_density_of_conduction_states_at_300_K_per_cm3": 1.9e+20, "conduction_bottom_at": "Γ", "distance_to_the_next_conduction_band_eV": 0.0, "hole_mass_mₑ": 2.1, "hole_density_of_states_mass_mₑ": 6.6, "effective_density_of_valence_states_at_300_K_per_cm3": 4.3e+20, "valence_top_at": "Γ", "distance_to_the_next_valence_band_eV": 0.0}, "structure": {"cell": {"a": 8.404}, "sites": [["Ba", "4a", 0, 0, 0], ["Sr", "4b", 0.5, 0.5, 0.5], ["Y", "4c", 0.25, 0.25, 0.25], ["Nb", "4d", 0.75, 0.75, 0.75], ["O", "24g", 0.5136, 0.25, 0.25]], "relaxed_in": "r²SCAN", "starting_structure": "a calculated one from the Materials Project"}, "ground_state": {"method": "r²SCAN", "program": "dft", "energy_above_hull_meV_per_atom": 38, "magnetic_order": "none"}, "notes_on_the_results": {"notes": ["Three bands meet at the conduction bottom, to within 5 meV.", "Three bands meet at the valence top, to within 5 meV.", "The remaining notes are on the crystal's structure and ground state.", "Another structure of this formula, one from the Materials Project in space group P-1, lies 25 meV per atom below the crystal."]}, "run_times": {"this_property": ["r²SCAN single point with band energies, 4 runs (10 atoms, 4×4×4 k-mesh): from 5 s (bands at 1 k-point) to 15 s (bands at 104 k-points) on 4 vCPUs (AMD EPYC), summing to 39 s.", "r²SCAN single point with band energies, 3 runs (10 atoms, 4×4×4 k-mesh): from 9 s (bands at 207 k-points) to 17 s (bands at 320 k-points) on 16 vCPUs (AMD EPYC), summing to 42 s.", "BoltzTraP2, band interpolation and Boltzmann transport (10 atoms, 9 bands, 380 irreducible k-points): 13 s on 4 vCPUs (AMD EPYC).", "Together these used 15 vCPU-minutes."]}}